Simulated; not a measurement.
{"material": "amorphous SiO₂/largely crystalline HfO₂ with an oxide layer of 75% Pb and 25% Th", "family": "dipole layers between amorphous silica and largely crystalline hafnia", "design": {"dopant": "Pb", "codopant": "Th", "share": 25}, "added_cations_1e14_per_cm2": {"Pb": 5.44, "Th": 1.81}, "method": "Learned potentials made this structure. NEP89 quenched the two films, and PET-MAD relaxed them, and then, with every mass set to 25 u, melted the middle of the stack at 5000 K, held it at 3200 K for 4.5 ps, cooled it to 1400 K in 9 ps and then to 100 K, and relaxed it. r²SCAN at 500 eV (PAW, Γ point, dipole correction) then relaxed it for up to 12 steps, towards 0.12 eV/Å. Atoms tagged 0 stayed where the potentials put them, and those tagged 2 moved as one body. The undoped stacks' and crystalline oxides' values were calculated beforehand in the DFT code, with the same PAW files. A threshold shift is the vacuum step of a blank, which is the same stack with a layer of HfO₂, less this stack's.", "check_against_measurements": "This method missed its check: for six elements, differences between mean shifts were 0.32 V off, where 0.25 was allowed and predicting no change gives 0.44. That supports a large change's direction, and not its size. The other quantities are unchecked. No measured shift was compared for Pb. No measured shift was compared for Th.", "limits": "There is no silicon channel, gate metal or fixed charge, and the layer was put at the interface by hand. The potentials have no explicit long-range electrostatics. PET-MAD's energies favour large dipoles more than r²SCAN's do, so it probably exaggerates differences between layers. The slab's free faces can set its gap. The melt's height is fixed by an assumed volume for each oxide, which the added thickness mostly repeats.", "note": "This is one small glass. Its step scatters from glass to glass by 0.6 to 1.2 V, depending on the layer, so only the mean of many is a prediction. A state's shares are as the DFT code divides it among the atoms, and another division would give other shares.", "zero_of_the_shifts": "The blank only adds HfO₂ to HfO₂, which should shift nothing, yet its vacuum step lies 0.26 ± 0.05 V from that of the stack with no layer, for an unknown cause. So the zero of these shifts is unsure by about that much, and those from the blank were mostly more negative than the measured ones.", "threshold_shift_of_all_cells_V": {"mean": -0.705, "standard_error": 0.078, "cells": 128, "mean_from_the_stack_with_no_layer": -0.44}, "r2SCAN": {"vacuum_step_hafnia_less_silica_eV": 0.186, "slab_gap_eV": 2.949, "highest_filled_state_shares": {"O": 0.95, "Si": 0.0, "Hf": 0.05, "Pb": 0.0, "Th": 0.0}, "lowest_empty_state_shares": {"O": 0.33, "Si": 0.02, "Hf": 0.01, "Pb": 0.63, "Th": 0.01}, "threshold_shift_V": -1.774, "largest_force_left_eV_per_angstrom": 0.11, "dopants": {"Pb": {"effective_coordination_number": 3.12, "oxygen_bond_angstrom": 2.294, "share_of_its_oxygens_on_Si": 0.25, "share_of_its_oxygens_on_Hf": 0.62}, "Th": {"effective_coordination_number": 5.06, "oxygen_bond_angstrom": 2.278, "share_of_its_oxygens_on_Si": 0.44, "share_of_its_oxygens_on_Hf": 0.33}}, "Si_O_Si_bridges": 45, "oxygens_on_one_Si": 6, "O_O_bonds": 0}, "structure_from_the_learned_potentials": {"cell_angstrom": [10.5, 10.5, 30.0], "elements": "O Si O O Si O O O O O O O Si Si O O Si Si O O Si O O O O O O Si Si O Si Si O Si Si Si O Si O O O Si Si O O O O O Si Si O O Si Si O O O O O O Si O O O O Si O O O O Si O O O O Hf O O Hf O O O O O O O Hf O O O O O O Hf O O O O Hf O O O Hf Hf O O Hf Hf O O O O O O O O Hf O Hf O Hf Hf O Hf O Hf O Hf O Hf Hf O Hf O O Hf O Hf Hf O O Hf O Hf O Pb O O O Pb O Pb O O Th O Th O O Pb Pb Pb", "tags": "111010100010011100000100100111111011000101011111000100100001010010110010122222112211112221212122112212111122211111121222122221212111212122211211111111111111111111", "positions_angstrom": [[2.321, 5.709, 10.055], [1.992, 6.753, 11.258], [0.549, 1.698, 11.412], [10.174, 3.996, 5.367], [7.487, 1.395, 11.574], [6.128, 1.006, 5.845], [5.329, 1.752, 10.059], [4.032, 7.667, 8.468], [0.287, 7.834, 7.683], [8.171, 8.088, 8.032], [6.447, 0.242, 12.013], [9.475, 1.37, 5.758], [5.433, 10.312, 6.739], [3.188, 4.39, 9.657], [9.761, 8.704, 10.011], [10.323, 9.708, 12.316], [9.619, 8.668, 8.432], [2.504, 10.096, 7.001], [2.319, 4.42, 5.745], [2.261, 8.677, 6.198], [0.765, 8.012, 6.138], [6.953, 6.994, 10.123], [1.303, 0.606, 6.628], [10.314, 9.224, 5.527], [8.456, 7.789, 12.14], [5.412, 8.695, 6.421], [7.575, 3.194, 5.669], [1.433, 4.9, 13.441], [5.21, 9.685, 11.827], [4.663, 4.319, 10.386], [6.982, 7.164, 11.743], [10.255, 0.817, 12.596], [10.193, 3.902, 9.888], [4.936, 7.294, 7.164], [5.352, 3.006, 11.095], [0.735, 3.267, 10.918], [6.409, 2.52, 7.971], [6.594, 1.3, 9.032], [6.242, 6.45, 7.611], [2.258, 3.183, 10.294], [8.523, 5.543, 8.591], [9.867, 8.334, 11.564], [10.264, 0.127, 6.412], [7.878, 1.115, 9.99], [0.602, 4.241, 12.19], [4.015, 10.17, 12.78], [6.635, 5.801, 12.506], [5.827, 8.229, 12.207], [9.132, 2.937, 6.075], [0.816, 5.0, 5.999], [6.099, 10.469, 8.222], [2.652, 8.129, 10.733], [6.217, 2.586, 6.346], [9.75, 4.507, 8.464], [2.519, 5.993, 12.642], [9.269, 3.171, 7.679], [0.504, 5.069, 7.597], [4.152, 6.164, 6.288], [0.719, 6.55, 5.435], [4.662, 9.573, 10.29], [3.755, 4.588, 6.518], [2.316, 3.669, 14.007], [2.544, 9.824, 8.593], [3.454, 4.271, 8.082], [0.466, 7.14, 11.647], [7.463, 6.754, 8.604], [6.912, 2.932, 11.609], [8.732, 1.326, 12.578], [3.888, 0.28, 6.598], [4.923, 3.544, 6.019], [3.476, 8.81, 9.497], [9.679, 10.195, 7.875], [3.886, 4.182, 21.014], [2.748, 2.432, 22.613], [0.022, 2.423, 22.808], [4.152, 7.673, 23.103], [2.78, 0.675, 24.564], [8.032, 0.675, 24.565], [10.364, 4.19, 19.199], [6.651, 7.635, 20.709], [0.016, 5.92, 22.812], [8.026, 4.174, 24.579], [10.499, 0.693, 17.077], [6.628, 4.159, 20.854], [4.961, 0.588, 17.201], [4.535, 2.915, 12.497], [9.399, 4.17, 23.104], [2.776, 4.172, 24.574], [0.342, 0.668, 24.623], [10.435, 4.174, 17.059], [2.74, 5.918, 22.616], [3.042, 3.753, 16.806], [7.99, 5.918, 22.618], [7.748, 5.921, 20.483], [7.999, 2.434, 22.618], [0.023, 9.418, 22.804], [6.657, 0.694, 20.706], [3.897, 0.667, 20.958], [1.49, 2.423, 24.196], [8.029, 7.671, 24.569], [1.36, 4.154, 20.626], [5.588, 7.678, 24.633], [5.157, 7.63, 19.166], [10.424, 0.69, 19.22], [1.354, 7.638, 20.733], [1.373, 0.723, 20.685], [4.152, 4.174, 23.103], [6.741, 2.426, 24.2], [5.269, 9.423, 22.811], [3.103, 1.404, 15.248], [9.162, 0.639, 20.927], [10.182, 7.703, 17.064], [9.158, 7.706, 20.875], [3.895, 7.636, 20.872], [1.211, 2.399, 18.749], [0.338, 7.671, 24.628], [5.196, 4.147, 19.459], [5.592, 0.674, 24.626], [9.404, 7.669, 23.1], [5.585, 4.174, 24.632], [7.71, 9.405, 20.477], [4.158, 0.676, 23.099], [2.777, 7.671, 24.571], [6.736, 5.923, 24.203], [5.273, 2.427, 22.81], [7.789, 2.42, 20.487], [5.266, 5.926, 22.817], [2.436, 9.414, 20.514], [2.747, 9.422, 22.615], [2.465, 5.924, 20.517], [10.406, 7.662, 19.185], [3.751, 9.492, 19.0], [1.489, 9.418, 24.196], [6.278, 9.383, 18.983], [7.999, 9.421, 22.616], [2.516, 2.421, 20.481], [0.335, 4.17, 24.63], [9.409, 0.67, 23.098], [6.739, 9.423, 24.198], [1.154, 5.979, 18.843], [9.012, 9.502, 18.87], [1.485, 5.918, 24.2], [3.79, 5.747, 18.98], [5.174, 0.677, 19.274], [9.19, 2.441, 19.043], [9.345, 5.87, 16.036], [3.928, 2.457, 19.07], [6.378, 2.506, 18.904], [0.592, 1.154, 13.92], [4.867, 5.128, 13.556], [4.626, 7.622, 17.197], [9.015, 9.568, 16.598], [1.04, 9.398, 18.983], [9.109, 5.88, 18.969], [1.234, 2.5, 16.376], [6.304, 5.839, 18.947], [2.817, 1.506, 13.165], [0.586, 5.61, 14.56], [9.149, 4.191, 20.939], [3.462, 9.456, 16.738], [2.685, 6.006, 16.972], [4.895, 2.512, 16.282]]}, "structure_after_r2SCAN": {"cell_angstrom": [10.5, 10.5, 30.0], "elements": "O Si O O Si O O O O O O O Si Si O O Si Si O O Si O O O O O O Si Si O Si Si O Si Si Si O Si O O O Si Si O O O O O Si Si O O Si Si O O O O O O Si O O O O Si O O O O Si O O O O Hf O O Hf O O O O O O O Hf O O O O O O Hf O O O O Hf O O O Hf Hf O O Hf Hf O O O O O O O O Hf O Hf O Hf Hf O Hf O Hf O Hf O Hf Hf O Hf O O Hf O Hf Hf O O Hf O Hf O Pb O O O Pb O Pb O O Th O Th O O Pb Pb Pb", "tags": "111010100010011100000100100111111011000101011111000100100001010010110010122222112211112221212122112212111122211111121222122221212111212122211211111111111111111111", "positions_angstrom": [[2.42, 5.701, 10.045], [2.052, 6.726, 11.246], [0.584, 1.614, 11.2], [10.174, 3.996, 5.367], [7.606, 1.37, 11.535], [6.128, 1.006, 5.845], [5.378, 1.779, 10.086], [4.032, 7.667, 8.468], [0.287, 7.834, 7.683], [8.171, 8.088, 8.032], [6.553, 0.225, 11.967], [9.475, 1.37, 5.758], [5.433, 10.312, 6.739], [3.284, 4.385, 9.665], [9.774, 8.656, 9.996], [10.414, 9.608, 12.246], [9.619, 8.668, 8.432], [2.504, 10.096, 7.001], [2.319, 4.42, 5.745], [2.261, 8.677, 6.198], [0.765, 8.012, 6.138], [6.944, 7.004, 10.105], [1.303, 0.606, 6.628], [10.314, 9.224, 5.527], [8.489, 7.724, 12.11], [5.412, 8.695, 6.421], [7.575, 3.194, 5.669], [1.512, 4.919, 13.479], [5.278, 9.708, 11.8], [4.79, 4.34, 10.313], [6.993, 7.146, 11.732], [10.417, 0.726, 12.446], [10.292, 3.952, 9.892], [4.936, 7.294, 7.164], [5.478, 3.068, 11.094], [0.839, 3.202, 10.868], [6.409, 2.52, 7.971], [6.594, 1.3, 9.032], [6.242, 6.45, 7.611], [2.369, 3.157, 10.254], [8.523, 5.543, 8.591], [9.904, 8.24, 11.537], [10.264, 0.127, 6.412], [7.919, 1.11, 9.927], [0.85, 4.015, 12.259], [4.101, 10.255, 12.735], [6.608, 5.78, 12.455], [5.864, 8.245, 12.19], [9.132, 2.937, 6.075], [0.816, 5.0, 5.999], [6.099, 10.469, 8.222], [2.681, 8.126, 10.737], [6.217, 2.586, 6.346], [9.75, 4.507, 8.464], [2.596, 5.967, 12.614], [9.269, 3.171, 7.679], [0.504, 5.069, 7.597], [4.152, 6.164, 6.288], [0.719, 6.55, 5.435], [4.694, 9.583, 10.268], [3.755, 4.588, 6.518], [2.449, 3.816, 14.237], [2.544, 9.824, 8.593], [3.454, 4.271, 8.082], [0.495, 7.035, 11.562], [7.463, 6.754, 8.604], [7.039, 2.913, 11.587], [8.883, 1.248, 12.496], [3.888, 0.28, 6.598], [4.923, 3.544, 6.019], [3.493, 8.817, 9.505], [9.679, 10.195, 7.875], [5.064, 4.586, 21.159], [3.917, 2.831, 22.768], [1.191, 2.823, 22.962], [5.321, 8.072, 23.258], [3.949, 1.074, 24.719], [9.201, 1.075, 24.719], [11.524, 4.606, 19.422], [7.792, 8.062, 20.861], [1.185, 6.319, 22.967], [9.195, 4.574, 24.733], [11.673, 1.116, 17.243], [7.782, 4.559, 20.976], [5.914, 0.996, 17.299], [4.642, 3.055, 12.484], [10.568, 4.57, 23.258], [3.945, 4.571, 24.728], [1.51, 1.068, 24.777], [11.588, 4.643, 17.266], [3.908, 6.317, 22.771], [4.388, 4.098, 16.695], [9.158, 6.317, 22.772], [8.879, 6.335, 20.647], [9.168, 2.833, 22.772], [1.192, 9.818, 22.959], [7.794, 1.089, 20.834], [5.063, 1.074, 21.1], [2.659, 2.822, 24.35], [9.198, 8.07, 24.723], [2.52, 4.568, 20.831], [6.756, 8.077, 24.788], [6.315, 8.069, 19.322], [11.572, 1.088, 19.395], [2.517, 8.05, 20.896], [2.527, 1.123, 20.841], [5.321, 4.574, 23.257], [7.91, 2.825, 24.355], [6.437, 9.822, 22.966], [3.824, 1.653, 15.222], [10.311, 1.038, 21.078], [11.298, 8.081, 17.235], [10.309, 8.113, 21.021], [5.062, 8.013, 21.002], [2.37, 2.85, 18.953], [1.506, 8.071, 24.783], [6.35, 4.53, 19.578], [6.761, 1.074, 24.78], [10.573, 8.068, 23.255], [6.754, 4.574, 24.786], [8.863, 9.82, 20.624], [5.327, 1.075, 23.254], [3.946, 8.07, 24.725], [7.905, 6.323, 24.358], [6.442, 2.826, 22.965], [8.931, 2.816, 20.636], [6.434, 6.325, 22.972], [3.594, 9.823, 20.686], [3.915, 9.821, 22.77], [3.634, 6.324, 20.682], [11.57, 8.074, 19.352], [4.916, 9.898, 19.173], [2.658, 9.818, 24.35], [7.444, 9.791, 19.078], [9.167, 9.821, 22.77], [3.686, 2.829, 20.662], [1.504, 4.569, 24.784], [10.578, 1.07, 23.252], [7.908, 9.822, 24.352], [2.308, 6.389, 19.029], [10.187, 9.924, 19.026], [2.654, 6.318, 24.354], [4.909, 6.067, 19.091], [6.312, 1.107, 19.39], [10.353, 2.847, 19.209], [10.159, 6.218, 16.496], [5.058, 2.862, 19.221], [7.534, 2.887, 19.042], [0.844, 1.036, 13.712], [4.901, 5.201, 13.671], [5.6, 8.003, 17.376], [10.213, 9.97, 16.727], [2.229, 9.8, 19.115], [10.247, 6.285, 19.131], [2.391, 2.969, 16.663], [7.436, 6.27, 19.099], [3.003, 1.613, 13.268], [0.583, 5.756, 14.409], [10.298, 4.603, 21.099], [4.385, 9.841, 16.978], [3.875, 6.4, 17.141], [5.912, 2.618, 15.941]]}, "run_times": ["melt and quench of 2 cells with the learned potential PET-MAD, 64 runs (162 atoms): 2,107 to 6,017 s each on 4 vCPUs (AMD EPYC, Intel Xeon).", "r²SCAN relaxation, 128 runs (162 atoms): 150 to 1,161 s each on 16 vCPUs (AMD EPYC, Intel Xeon).", "HSE06 single point, 4 runs (162 atoms): 513 to 1,019 s each on 16 vCPUs (AMD EPYC, Intel Xeon)."]}